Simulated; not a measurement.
{"formula": "Ag5Pb2O6", "space_group": "P-31m", "property": "surface energy and work function", "of": {"face": "(1 1 -2 0)", "terminations": ["Ag (out of Ag3Pb2), with 2 O at 1.13 Å beneath it as cut", "O, with Ag2Pb2 (out of Ag3Pb2) at 0.72 Å and O at 1.45 Å beneath it as cut"]}, "method": {"name": "r²SCAN on a slab", "program": "dft", "known_error": "In our r²SCAN tests, work functions were 0.2 eV too low on average and up to 0.7 (37 faces of 16 crystals), and five elements' mean surface energies within 21% of measurement; compounds' are untested."}, "notes": ["The surface stress is rough: in our test on one face of a metal, it went from 0.8 to 1.9 N/m with the mesh and the thickness.", "The cut isn't flat, but goes round some atoms.", "The cut breaks 7.5 Ag–Ag (2.92 to 2.97 Å), 6.0 Pb–O (2.24 Å) and 4.5 Ag–O (2.31 Å) bonds per nm², for the two new faces together.", "The slab's two sides differ, so its energy and stress are their means, and any pair of numbers is in the order of the terminations.", "The slab is bare and stoichiometric. A learned potential (PET-OMat) chose its cut and starting positions, from which r²SCAN relaxed it, with its middle held. A reconstruction may have been missed, and no other thickness was tried.", "The values leave out spin–orbit coupling."], "structure": {"cell": {"a": 5.947, "c": 6.469}, "sites": [["Ag", "2e", 0, 0, 0.2253], ["Ag", "3f", 0.5, 0, 0], ["Pb", "2d", "1/3", "2/3", 0.5], ["O", "6k", 0.3783, 0, 0.3086]], "relaxed_in": "r²SCAN", "starting_structure": "a measured one from the Crystallography Open Database", "slab": {"atoms": 52, "thickness_A": 11.9, "surface_cell": {"a": 6.47, "b": 10.3, "gamma": 90.0}}}, "values": {"mean_surface_energy_J_per_m2": 0.56, "work_function_eV": [5.85, 4.74], "mean_tensile_surface_stress_averaged_over_directions_N_per_m": 0.7, "outer_atoms_move_out_from_slab_middle_A": [{"Ag": -0.74}, {"O": -0.31}]}, "ground_state": {"method": "r²SCAN", "program": "dft", "energy_above_hull_meV_per_atom": 0, "magnetic_order": "none"}, "run_times": {"this_property": ["The learned potential PET-OMat, first guess at the structure, which DFT may not use (13 atoms): 7 s on 4 vCPUs (Intel Xeon).", "The learned potential PET-OMat, screening and relaxations of candidate slabs, 3 runs (at most 112 atoms): from 66 s (1 face) to 5.0 min (12 faces) on 16 vCPUs, summing to 8.4 min.", "r²SCAN relaxation in a fixed cell, 3 runs (cell with vacuum): from 37 s (26 atoms, 42 k-points, 5 steps) to 1.9 min (52 atoms, 24 k-points, 6 steps) on 16 vCPUs (AMD EPYC), summing to 3.8 min.", "r²SCAN single point, 6 runs: from 36 s (13 atoms, 1,188 k-points) to 2.3 min (52 atoms, 54 k-points, cell with vacuum) on 16 vCPUs (AMD EPYC), summing to 7.1 min.", "Together these used 5.2 vCPU-hours.", "These runs were for 3 cuts of its faces together."]}}